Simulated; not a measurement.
{"formula": "InP", "space_group": "F-43m", "property": "the elastic constants, and the bulk, shear and Young's moduli", "method": {"name": "small strains, starting from the crystal as relaxed in revPBE", "program": "our DFT code", "run_in": "revPBE", "as_run": ["Our DFT code strained the relaxed crystal, in revPBE."], "in_general": "The cell is strained slightly along each independent direction, its atoms are relaxed, and the elastic constants are read from the stresses, in the ground state's own method and magnetic order. The moduli are Hill's means for a dense polycrystal at 0 K. They say how a perfect crystal gives at first, and nothing of when it yields or breaks. Our DFT code, VASP or ABINIT gives the forces and stresses, and our own scripts fit the constants to them. Outside our DFT code they also relax the atoms, and they correct VASP's stress for its cutoff."}, "notes": ["Our DFT code strained the relaxed crystal, in revPBE."], "structure": {"cell": {"a": 6.001}, "sites": [["In", "4a", 0, 0, 0], ["P", "4c", 0.25, 0.25, 0.25]], "relaxed_in": "revPBE", "starting_structure": "a measured one from the Crystallography Open Database"}, "values": {"bulk_modulus_in_GPa": 56, "shear_modulus_in_GPa": 31, "Young's_modulus_in_GPa": 78}, "notes_on_the_results": {"notes": ["Elastic constants in GPa (atoms relaxed under strains of about 1%): C₁₁ = 82.8, C₁₂ = 42.0, C₄₄ = 40.4.", "A polycrystal, by Hill's mean: bulk modulus 55.6 GPa, shear modulus 30.7 GPa, Young's modulus 77.9 GPa, Poisson's ratio 0.27."]}, "run_times": {"this_calculation": ["Our DFT code, revPBE relaxation in a fixed cell for the elastic constants, 2 runs (2 atoms, 19×19×19 k-mesh, 3 steps): 11 s each on 16 vCPUs (Intel Xeon)."]}}